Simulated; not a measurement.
{"formula": "Y5Au2", "space_group": "C2/c", "property": "orbital make-up of the electronic states", "method": {"name": "r²SCAN, with Löwdin's projections of the states", "program": "our DFT code", "known_error": "In our tests on 61 crystals, our DFT code and VASP agreed within 0.05 eV on a centre and 1 point on a share nine times in ten, but another choice of orbitals often changes a share by 10 to 60% of itself, and typically moves a centre by 0.1 eV, or by 0.3 for an early metal's d and 0.7 for a metal's p."}, "notes": ["Our DFT code projects the states on free atoms' orbitals, made orthogonal by Löwdin's method, and our own script averages over energy, so counts and shares are approximate.", "A shell's centre is the mean energy of the middle 80% of its filled states, over all its element's atoms, and its marks are the means around their 10% and 90% points. Its count includes its share of the bonds, so a formally empty shell has one too.", "Energies are from the Fermi level, and states are counted down to −12 eV, or −17 for Y 4d. A shell may have gaps between its marks, so its centre is a mean and needn't be a level. Weight in a distant band can pull a mark far out, and the centre too.", "Densities of states are of both spins, and are converged to about 5%, except beside narrow peaks and in dips. Those at the Fermi level are averaged over about 0.1 eV, so beside a steep edge they take in its tail.", "The rest of the states lies in shells that aren't named, such as most elements' outer s, or in no orbital, as between the atoms. Most metals' empty p shells aren't projected on, so their neighbours' counts and shares take in part of that weight.", "The d shell of Y is wide enough to take in part of the neighbours' states, so its weight in the filled states and at the Fermi level can be too high.", "These states are calculated without spin–orbit coupling, which would split Au 5d."], "values": {"filled_shells": {"Y 4d": {"electrons_per_atom": 2.1, "centre_eV": -1.37, "lower_mark_eV": -5.0, "upper_mark_eV": -0.2}, "Au 5d": {"electrons_per_atom": 9.5, "centre_eV": -5.19, "lower_mark_eV": -5.4, "upper_mark_eV": -5.0}}, "states_at_the_fermi_level_per_eV_per_atom": 0.83, "mean_states_per_eV_per_atom_in_ranges_from_the_fermi_level": {"−1.5 to 0 eV": 0.83, "−0.3 to 0 eV": 1.34, "0 to 0.3 eV": 0.62, "0 to 1.5 eV": 1.08}, "shares_at_the_fermi_level_percent": {"Y 4d": 76, "Au 5d": 2, "the rest": 22}, "states_at_the_fermi_level_per_eV_per_atom_of_its_element": {"Y 4d": 0.88, "Au 5d": 0.056}}, "structure": {"cell": {"a": 16.719, "b": 6.768, "c": 7.047, "beta": 95.99}, "sites": [["Y", "4e", 0, 0.053, 0.25], ["Y", "8f", 0.094, 0.3805, 0.9417], ["Y", "8f", 0.2217, 0.0557, 0.3034], ["Au", "8f", 0.1108, 0.2133, 0.5593]], "relaxed_in": "r²SCAN", "starting_structure": "a calculated one from the Alexandria database"}, "ground_state": {"method": "r²SCAN", "program": "our DFT code", "energy_above_hull_meV_per_atom": 29, "magnetic_order": "none"}, "notes_on_the_results": {"notes": ["Within 1.5 eV of the Fermi level the density of states, per eV and atom and averaged over about 0.1 eV, is highest (1.86) at the upper end of that range. Within 1.5 eV of the Fermi level it is lowest (0.29) at −1.30 eV."]}, "run_times": {"this_property": ["Our DFT code, r²SCAN single point with density of states (14 atoms, 180 k-points, 1,210-point k-mesh for the density of states): 84 s on 16 vCPUs (AMD EPYC)."]}}